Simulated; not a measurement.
{"formula": "Gd3NbO7", "space_group": "C222_1", "property": "lattice thermal conductivity", "of": {"temperature_K": 600}, "method": {"name": "the phonons' Boltzmann equation with three-phonon, four-phonon and isotope scattering but none by spins, and wave-like tunnelling between branches, on forces from r²SCAN", "program": "The DFT code, phono3py 4.13 and FourPhonon 1.3, with our own scripts for the force constants", "known_error": "In our tests near 300 K, some in PBEsol, crystals that were too anharmonic for this method or had imaginary modes came out at 0.3 to 4 times the measured value."}, "notes": ["The crystal is taken as perfectly ordered, and any mixing of its elements on one kind of site, as in a solid solution, would usually lower the conductivity, and greatly if their masses differ widely.", "The forces are those of the antiferromagnetic state that was calculated, at 0 K. Heat that the spins carry is left out, and so is their scattering of phonons. That scattering would lower the lattice's part, above all where the spins are disordered. In our test at 300 K, MnF₂, MnO and MnTe, and NiO and Fe₂O₃ with a U, came out at 0.7 to 1.4 times their measured conductivities, but Cr₂O₃ at 3.4 times.", "An element's sites are numbered in the order in which the structure lists them.", "Wavevectors q are in the reciprocal axes of the conventional cell. After ≡ comes the shortest equivalent one.", "The remaining notes are on the crystal's structure and ground state.", "In a wide-gap oxide of Ti, V, Nb, Ta, Mo or W, the gap in r²SCAN is typically 0 to 15% below the measured edge of absorption, by our tests.", "r²SCAN can choose the wrong magnetic order, or give one to a crystal that really has none."], "caution": "Some of these results are doubtful; see the notes after them.", "structure": {"cell": {"a": 7.6, "b": 10.618, "c": 7.522}, "sites": [["Gd", "4a", 0.0347, 0, 0], ["Gd", "8c", 0.2325, 0.2685, 0.7593], ["Nb", "4a", 0.5023, 0, 0], ["O", "4b", 0, 0.1288, 0.25], ["O", "4b", 0, 0.5654, 0.25], ["O", "4b", 0, 0.8612, 0.25], ["O", "8c", 0.1763, 0.373, 0.0439], ["O", "8c", 0.2041, 0.3778, 0.4772]], "relaxed_in": "r²SCAN", "starting_structure": "a calculated one from the Materials Project"}, "values": {"conductivity_W_per_m_K": null}, "ground_state": {"method": "r²SCAN", "program": "dft", "energy_above_hull_meV_per_atom": 0, "magnetic_order": "antiferromagnetic", "kind_of_order_is_decided_in_this_method": false}, "notes_on_the_results": {"notes": ["The conductivity isn't settled, since at 600 K the calculated widths of its phonons are on average 10.2% of their frequencies, and we trust this perturbation theory only up to 8%. The fitted force constants give no imaginary phonon.", "The solution itself came to 1.44 W/(m K), as a mean over directions. That and the figures below may be far off, and count as no values. In our tests, crystals that were too anharmonic mostly came out at 0.4 to 0.9 times their measured conductivities, but CuI at 4 times. The force constants were fitted to the forces in 70 randomly displaced supercells, with Born charges found by perturbation theory with PBEsol, on the crystal as relaxed in that.", "By direction, the solution came to 1.26 W/(m K) along a, 1.36 along b and 1.71 along c.", "The heat capacity is 2.82 MJ/(m³ K). In displacements as large as classical thermal motion's, the cubic forces are 20% of the harmonic ones. The strongest bonds set that figure, which says little of a loosely held atom. Over all the modes, most of which carry little heat, the phonons' widths are on average 10.2% of their frequencies. Four-phonon collisions make 33% of the scattering of those that carry the heat.", "Half of the heat is carried by phonons below 53 cm⁻¹, and nine tenths below 347, in a spectrum that reaches 839. Half is carried by free paths of over 4.0 nm, in modes that hold 0.44% of the heat capacity. Half is carried by phonons that are faster than 2.6 km/s, and half by those that live longer than 1.7 ps. These medians follow whichever modes still carry the heat, so more scattering can raise them.", "By frequency, in steps of 100 cm⁻¹ from zero, the shares of the heat are 67, 17, 4, 4, 2 and 2%, with 4% above 600. By branch, counted from the lowest at each wavevector, the first 6 carry 11, 37, 12, 2, 2 and 1%, and the other 60 together 35%.", "These are the 8 modes with the largest shares of the heat on this mesh of 250 wavevectors, each with its number of equivalent wavevectors, its frequency, speed and lifetime, and their joint share: branch 2 at q = (1/5, 0, 0), ×2, 28 cm⁻¹, 3.0 km/s, 20 ps, 6.8%; branch 2 at q = (0, 1/5, 0), ×2, 23 cm⁻¹, 3.5 km/s, 20 ps, 5.6%; branch 2 at q = (0, 0, 1/5), ×2, 31 cm⁻¹, 3.4 km/s, 11 ps, 4.9%; branch 3 at q = (0, 0, 1/5), ×2, 53 cm⁻¹, 5.4 km/s, 4.2 ps, 4.6%; branch 2 at q = (1/5, 1/5, 0), ×4, 35 cm⁻¹, 2.9 km/s, 9.5 ps, 4.5%; branch 2 at q = (0, 1/5, 1/5), ×4, 35 cm⁻¹, 3.0 km/s, 8.6 ps, 4.3%; branch 1 at q = (0, 0, 1/5), ×2, 29 cm⁻¹, 3.1 km/s, 9.0 ps, 3.2%; branch 3 at q = (0, 1/5, 0), ×2, 37 cm⁻¹, 5.7 km/s, 3.7 ps, 2.7%. The modes nearest Γ also stand for the longer waves that the mesh misses, so their shares, and those of the lowest frequencies, depend on the mesh. The four-phonon rates are sampled at random, so the lifetime and share of a mode that is scattered mostly that way can be far off.", "It would be 33% higher without four-phonon scattering, the same with one isotope of each element, and the same by relaxation times. Tunnelling between modes gives 57% of it, or 0.82 W/(m K), which is left out of the shares of the heat above. Our own correction for the longest sound waves, which phono3py's mesh samples poorly, gives 7% of the conductivity. In grains of 100 nm, whose walls scatter every phonon, it is 1.35 W/(m K), or 94% as much. Of the heat in those grains, tunnelling aside, half is carried below 64 cm⁻¹ and nine tenths below 381, and the lowest three branches carry 54%. With the bulk crystal's tunnelling, the conductivity within such a grain is 1.18 W/(m K) along a, 1.27 along b and 1.61 along c. Tunnelling isn't calculated again for the mean values without four-phonon scattering, with one isotope of each element and in grains, but is held at 0.82 W/(m K).", "By the fitted force constants, the lowest optical mode at Γ is 71 cm⁻¹, with 72% of its kinetic energy on Gd (55% on Gd1 and 17% on Gd2) and 22% on O (20% on O4); and the lowest mode of the waves that double the cell, at the zone-boundary point q = (1, 0, 0) ≡ (0, 1, 0), is 31 cm⁻¹, with 63% of its kinetic energy on Gd (35% on Gd2 and 27% on Gd1) and 37% on O (26% on O4). Under 40 cm⁻¹ the fit can be off by tens of cm⁻¹, and can hide a weak instability.", "At 600 K its phonons are strongly damped. Heat then also shifts their frequencies, which is left out, and can change the value by a third or more.", "A separate calculation of its harmonic spectrum, by frozen waves, found no imaginary mode at its own wavevectors.", "The remaining notes are on the crystal's structure and ground state.", "The magnetic order is undecided, since the lowest states are too close to rank with confidence.", "The gap depends on the order: in r²SCAN and on the same k-points, another state, with a net moment of 7.0 μB per formula unit, has a gap that is 0.16 eV narrower."]}, "run_times": {"this_property": ["Drawing of randomly displaced supercells: 2 s on 4 vCPUs (AMD EPYC).", "r²SCAN single point, 74 runs (spin-polarised): from 18 s (66 atoms, 4 k-points) to 2.0 min (110 atoms, 2×2×2 k-mesh) on 16 vCPUs (AMD EPYC), summing to 56 min.", "PBEsol single point (22 atoms, 36 k-points, spin-polarised): 35 s on 4 vCPUs (AMD EPYC).", "PBEsol single point (22 atoms, 128 k-points, spin-polarised): 32 s on 16 vCPUs (AMD EPYC).", "PBEsol relaxation (22 atoms, 36 k-points, spin-polarised, 6 steps): 24 s on 16 vCPUs (AMD EPYC).", "PBEsol single point with band energies, 2 runs (22 atoms, 128 k-points, spin-polarised): 32 s (bands at 10 k-points) and 52 s (bands at 74 k-points) on 16 vCPUs (AMD EPYC).", "PBEsol DFPT permittivity and Born charges with their ground state (22 atoms, 60 k-points, 160-point k-mesh for the field's response in a reduced basis, spin-polarised): 6.3 min on 16 vCPUs (AMD EPYC).", "phono3py and FourPhonon, phonon Boltzmann transport with three-phonon scattering and randomly sampled four-phonon processes, after a fit of force constants to given forces (22 atoms, 250 three-phonon q-points): 5.0 min on 16 vCPUs (AMD EPYC).", "Together these used 19 vCPU-hours."]}}